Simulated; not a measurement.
{"formula": "Ba2SrAu", "space_group": "Cmcm", "property": "plasma frequency and Fermi velocity", "method": {"name": "r²SCAN", "program": "The DFT code and BoltzTraP2 26.3.1", "known_error": "In our tests on 28 metals, its plasma frequencies missed the measured ones by 13% in the median and were mostly too high, most of all in the magnets Fe and FeSn, at 1.7 and 2.6 times the measured."}, "notes": ["BoltzTraP2 interpolated the bands from 714 irreducible k-points. The sums over the Fermi surface are at 300 K, without spin–orbit coupling. The plasma frequency is Drude's, unscreened. All electrons are taken to have one mean free path λ, which isn't calculated. Correlations that make electrons heavier are left out.", "These are the figures of the magnetic order that is given, and can change much with that order.", "The remaining notes are on the crystal's structure and ground state.", "r²SCAN can give a metal moments that are too large, or that the real one lacks, and can choose the wrong order."], "caution": "The crystal's structure or ground state is in some doubt; see the notes after the results.", "structure": {"cell": {"a": 4.417, "b": 14.663, "c": 11.398}, "sites": [["Ba", "8f", 0, 0.1405, 0.0747], ["Sr", "4c", 0, 0.4054, 0.25], ["Au", "4c", 0, 0.7515, 0.25]], "relaxed_in": "r²SCAN", "starting_structure": "a calculated one from the Alexandria database"}, "values": {"plasma_frequency_eV": 2.12, "rms_fermi_velocity_1e5_m_per_s": 2.92, "resistivity_times_mean_free_path_1e-16_ohm_m2": 34.6, "lowest_plasma_frequency_eV": 1.89, "highest_plasma_frequency_eV": 2.26, "resistivity_times_mean_free_path_along_best_axis_1e-16_ohm_m2": 29.0, "resistivity_times_mean_free_path_along_worst_axis_1e-16_ohm_m2": 42.7, "spin_polarisation_of_current_percent": 11}, "ground_state": {"method": "r²SCAN", "program": "dft", "energy_above_hull_meV_per_atom": 24, "magnetic_order": "ferromagnetic", "kind_of_order_is_decided_in_this_method": false}, "notes_on_the_results": {"notes": ["The plasma frequency is 2.26 eV along c, 2.19 along b and 1.89 along a, with a root mean square of 2.12.", "The resistivity times λ is 29.0 × 10⁻¹⁶ Ω m² along c, 34.9 along b and 42.7 along a, with a harmonic mean of 34.6.", "The mean plasma frequency is 1.58 eV for the majority spin and 1.41 eV for the minority spin, which add in squares. In these sums the two spins have 0.57 and 0.35 states per eV and atom, with root-mean-square velocities of 2.77 and 3.16 × 10⁵ m/s. With one relaxation time, the current's spin polarisation is 11%, in favour of the majority spin.", "The remaining notes are on the crystal's structure and ground state.", "Another structure of this formula, one from Alexandria in space group Pnna, lies 12 meV per atom below the crystal.", "The magnetic order is undecided, since no order with opposed spins was tried."]}, "run_times": {"this_property": ["r²SCAN single point with band energies, 7 runs (8 atoms, 288 k-points, spin-polarised): from 35 s (bands at 50 k-points) to 91 s (bands at 714 k-points) on 16 vCPUs (AMD EPYC), summing to 7.0 min.", "BoltzTraP2, band interpolation and Boltzmann transport, 4 runs (8 atoms, 14 bands): from 5 s (50 irreducible k-points) to 9 s (714 irreducible k-points) on 4 vCPUs (AMD EPYC), summing to 25 s.", "Together these used 1.9 vCPU-hours."]}}